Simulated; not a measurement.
{"formula": "Ba2La3Ti2Nb2O15", "space_group": "P-3c1", "property": "band gap", "method": {"name": "HSE06, without phonons or spin–orbit coupling", "program": "dft", "known_error": "In our tests on seven magnetic oxides of Ti or V, HSE06's gap was 0.9 to 2.2 eV wider than the measured one."}, "notes": ["HSE06 can hold up moments and open a false gap in a compound that is really a metal, as many with one d electron or a mixed valence are.", "The remaining notes are on the crystal's structure and ground state.", "r²SCAN+U can choose the wrong magnetic order, or give one to a crystal that really has none.", "A U can give moments to a compound with one d electron that really has none, as it does the metal SrVO₃, and VO₂, whose ions really pair."], "caution": "Some of these results are doubtful; see the notes after them.", "values": {"band_gap_eV": 0.62, "gap_type": "direct", "valence_top_at": "K", "conduction_bottom_at": "K", "least_direct_gap_eV": 0.62, "sizes_of_the_largest_moments_within_atomic_spheres_μB": {"Ti": 0.53}}, "structure": {"cell": {"a": 5.693, "c": 22.997}, "sites": [["Ba", "4d", "1/3", "2/3", 0.0368], ["La", "2a", 0, 0, 0.25], ["La", "4d", "1/3", "2/3", 0.3539], ["Ti", "4d", "1/3", "2/3", 0.2029], ["Nb", "4c", 0, 0, 0.0976], ["O", "6f", 0.4367, 0, 0.25], ["O", "12g", 0.0976, 0.3234, 0.6579], ["O", "12g", 0.1294, 0.3367, 0.439]], "relaxed_in": "r²SCAN+U (U = 1.4 eV on Ti)", "starting_structure": "a calculated one from the Materials Project"}, "ground_state": {"method": "r²SCAN+U", "program": "dft", "energy_above_hull_meV_per_atom": 10, "band_gap_eV": 0.0, "magnetic_order": "ferromagnetic", "kind_of_order_is_decided_in_this_method": false}, "notes_on_the_results": {"notes": ["Those differ slightly, which adds to the error of any difference between the runs, and can by itself fail a check.", "Both edges belong to the majority spin.", "HSE06 was started in more than one way, since it can stay in whichever state of an open shell it begins with.", "The run that is given began from a filling of the orbitals that a search in PBEsol+U had found, with a U on the d or f orbitals in its semilocal first stage alone.", "It ends 0.6 meV per atom below the state that HSE06 reaches from r²SCAN+U's moments alone, on the same structure.", "Its orbitals have less symmetry than the structure, which wasn't relaxed in that state.", "A distortion would probably widen the gap, and an edge may lie at only some of the k-points that the structure makes equivalent.", "Another state of the electrons lies only 0.6 meV per atom above this one in HSE06, and has no gap, so the result hangs on a very small difference in energy.", "The structure was relaxed as a metal's, since r²SCAN+U leaves it no gap.", "The remaining notes are on the crystal's structure and ground state.", "The magnetic order is undecided, since the lowest states are too close to rank with confidence.", "The crystal comes out as a metal with its U, which suits insulators: a U favours moments, and an order of charges or orbitals that would open a gap can be missed."]}, "run_times": {"this_property": ["HSE06 single point with band energies, 2 runs (48 atoms, 16 k-points, bands at 5 k-points, spin-polarised): 2.0 to 5.6 min each on 32 vCPUs (Intel Xeon).", "PBEsol+U single point (48 atoms, 9 k-points, spin-polarised): 12 min on 4 vCPUs (Intel Xeon).", "PBEsol+U search for the lowest filling of the orbitals (48 atoms, 9 k-points, spin-polarised, light settings): 24 min on 4 vCPUs (Intel Xeon).", "PBEsol+U single point (48 atoms, 9 k-points, spin-polarised): 53 s on 4 vCPUs (Intel Xeon).", "HSE06 single point with band energies (48 atoms, 16 k-points, bands at 4 k-points, spin-polarised): 26 min on 32 vCPUs (Intel Xeon).", "Together these used 20 vCPU-hours."]}}